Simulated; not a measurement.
{"formula": "SrAg2SiSe2S2", "space_group": "C2", "property": "refractive index and optical absorption", "method": {"name": "r²SCAN by independent particles, moved to HSE06's gap, without excitons, local fields, phonons or spin–orbit coupling", "program": "dft", "known_error": "In our tests on 54 crystals with direct gaps over 1.2 eV, it missed the refractive index measured below the gap by 3% on average, while Abbe numbers were about a quarter too high, and absorption near the edge was often only half the measured."}, "notes": ["The onsets share the error of HSE06's gap. In our tests on 80 compounds of Cu or Ag, HSE06 missed the measured gap by 0.35 eV on average, and was usually too narrow.", "Coordinates of k are in the reciprocal axes of the conventional cell.", "The remaining notes are on the crystal's structure and ground state.", "r²SCAN puts Cu's and Ag's filled d levels too high, so such a compound's gap is typically 0.6 to 1.1 eV too narrow, and can close."], "caution": "Some of these results are doubtful; see the notes after them.", "structure": {"cell": {"a": 9.735, "b": 7.783, "c": 6.903, "beta": 133.85}, "sites": [["Ag", "2a", 0, 0, 0], ["Ag", "2a", 0, 0.3884, 0], ["Sr", "2b", 0, 0.6792, 0.5], ["Si", "2b", 0, 0.166, 0.5], ["Se", "4c", 0.1918, 0.3345, 0.8758], ["S", "4c", 0.1792, 0.0143, 0.4949]], "relaxed_in": "r²SCAN", "starting_structure": "a calculated one from the Open Quantum Materials Database"}, "values": {"refractive_index_at_long_wavelengths": 2.47, "electronic_permittivity": 6.08, "refractive_index_at_589_nm": 2.64, "refractive_index_at_589_nm_by_polarisation": {"along b": 2.52, "perpendicular to the bc plane": 2.67, "along c": 2.73}, "birefringence_at_long_wavelengths": 0.164, "birefringence_at_589_nm": 0.21, "abbe_number": null, "onset_of_direct_absorption_at_1_per_μm_eV": 2.74, "onset_above_band_gap_eV": 1.36, "onset_of_direct_absorption_at_10_per_μm_eV": 3.37, "direct_absorption_at_589_nm_per_μm": 0.12, "efficiency_of_an_ideal_solar_cell_0.5_μm_thick_by_direct_absorption_percent": 5.8}, "ground_state": {"method": "r²SCAN", "program": "dft", "energy_above_hull_meV_per_atom": 22, "magnetic_order": "none"}, "notes_on_the_results": {"notes": ["Every transition is moved up by 0.53 eV, which makes the least direct gap 1.82 eV, as in HSE06. The band gap in HSE06 is 1.38 eV, and without phonons nothing is absorbed between the two.", "The transition across r²SCAN's least direct gap, at the zone-boundary point k = (0, 1, 0), is weak: its Kane energy 2|p|²/m is 0.06 eV, as a mean over polarisations. The first transition at that point whose mean Kane energy is 1 eV or more lies 1.48 eV higher.", "Direct absorption that is under 1 per μm, but can still matter in a thick piece, begins at the least direct gap of 1.82 eV.", "Some polarisation reaches 1 per μm at 2.64 eV, and at 2.86 eV all of them do, a spread of 0.22 eV. The first polarisation lies at 7° from c and the last at 34° from a, 87° apart.", "Up to 9 eV, the mean ε₂, smoothed by 0.1 eV, has peaks of 8.7 at 5.1 eV and 8.3 at 6.3 eV.", "Light of 589 nm lies above the direct gap, so the index there is the real part of a complex one, which we haven't tested and which can change fast with the wavelength. The mean index rises by 0.1563 from 656 to 486 nm, for an Abbe number of 10.5, which doesn't count, since the crystal absorbs at or near those wavelengths.", "Sunlight (AM1.5G) offers 33.5 mA/cm² above the band gap of 1.38 eV, of which a film 500 nm thick on a mirror, with no reflection at its front, absorbs 6.1 by direct transitions. With only the radiative loss of a perfect absorber with that gap, a film's efficiency would be 5.8%. With so indirect a gap a real film also absorbs with a phonon's help, as silicon does, and could be far more efficient."]}, "run_times": {"this_property": ["HSE06 single point with band energies (8 atoms, 100 k-points, bands at 1 k-point): 22 s on 16 vCPUs (AMD EPYC).", "HSE06 single point (8 atoms, 100 k-points): 14 s on 16 vCPUs (AMD EPYC).", "r²SCAN single point with independent-particle optics (8 atoms, 180 k-points, 89 bands, k·p interpolation between the k-points): 83 s on 4 vCPUs (AMD EPYC).", "r²SCAN single point with independent-particle optics (8 atoms, 180 k-points, 1 k-point for the optics, 18 empty bands): 31 s on 4 vCPUs (AMD EPYC).", "Together these used 17 vCPU-minutes."]}}